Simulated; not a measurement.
{"formula": "BAs", "space_group": "F-43m", "property": "the elastic constants, and the bulk, shear and Young's moduli", "method": {"name": "small strains, starting from the crystal as relaxed in LAK", "program": "VASP 6.6.1", "run_in": "LAK", "as_run": ["VASP strained the relaxed crystal, in LAK."], "in_general": "The cell is strained slightly along each independent direction, its atoms are relaxed, and the elastic constants are read from the stresses, in the ground state's own method and magnetic order. The moduli are Hill's means for a dense polycrystal at 0 K. They say how a perfect crystal gives at first, and nothing of when it yields or breaks. Our DFT code, VASP or ABINIT gives the forces and stresses, and our own scripts fit the constants to them. Outside our DFT code they also relax the atoms, and they correct VASP's stress for its cutoff."}, "notes": ["VASP strained the relaxed crystal, in LAK."], "values": {"bulk_modulus_in_GPa": 136, "shear_modulus_in_GPa": 140, "Young's_modulus_in_GPa": 313}, "structure": {"cell": {"a": 4.826}, "sites": [["B", "4a", 0, 0, 0], ["As", "4c", 0.25, 0.25, 0.25]], "relaxed_in": "LAK", "starting_structure": "a measured one from the Crystallography Open Database"}, "notes_on_the_results": {"notes": ["Elastic constants in GPa (atoms relaxed under strains of about 1%): C₁₁ = 289, C₁₂ = 59.0, C₄₄ = 160.", "A polycrystal, by Hill's mean: bulk modulus 136 GPa, shear modulus 140 GPa, Young's modulus 313 GPa, Poisson's ratio 0.12."]}, "run_times": {"this_calculation": ["The learned potential PET-OMat, finite-difference Hessian to precondition DFT's relaxation, 2 runs (2 atoms): 8 to 9 s each on 4 vCPUs (AMD EPYC).", "VASP, LAK relaxation in a fixed cell for the elastic constants, 2 runs (2 atoms, 9×9×9 k-mesh, 3 steps): 48 to 52 s each on 4 vCPUs (AMD EPYC).", "Together these used 7.8 vCPU-minutes."]}}